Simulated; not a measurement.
{"what": "The passage of one Ga atom through monolayer 1H-MoTe₂ with no defect.", "series": ["Metals through monolayer 1H-MoTe₂ with no defect (the metal changes)", "Ga through openings in monolayer 1H-MoTe₂ (the opening changes)", "Ga through sheets with no defect (the sheet changes)"], "method": "Plane-wave PAW DFT in our DFT code, with a smooth cutoff about 450 eV, Gaussian smearing of 0.01 eV, a dipole correction and a search for lower electronic states at each minimum and top. Structures, and every value that names no other method, are from r²SCAN+rVV10 on Γ alone, at its own lattice constant. The values of HSE06+rVV10, rev-vdW-DF2, RPBE are single points at those structures, and not their own minima or saddles. HSE06's rVV10 has our DFT code's own fitted damping. RPBE has no dispersion. Each value under energies includes the change that r²SCAN+rVV10 gave on a Γ-centred 3×3 k-mesh. The periodic cell is neutral, with one guest, and the sheet free-standing, with no substrate, metal film or field. Energies are static, with no zero-point or thermal terms, and with collinear spin and no spin–orbit coupling.", "search": "The learned potential PET-MAD-S 1.6 proposed the structures: it dropped the atom on up to ten spots of each face (or of one, where they're alike) and put it at 16 random places in the sheet, all within 2.6 Å of the cell's middle, and relaxed 5 ways through, of which 2 had their minima relaxed in DFT. The minima and tops given here were then relaxed in r²SCAN+rVV10, with every atom free and the cell fixed, the tops by a climbing elastic band. The atom was also dropped on any of the usual sites that those lacked in r²SCAN+rVV10 itself. The path is the lowest over all those hops, which may be joined through copies by symmetry. Hops that looked far lower than the highest weren't climbed. No path was tried on which the atom stays behind in place of one of the sheet's, so a lower route may exist.", "lab_check": "The barriers are unchecked, as we found no measured one for a metal's passage through a known opening. Against related measurements, mostly on supported sheets or bulk crystals, r²SCAN+rVV10 missed two of our marks. Taking a top under the free atom's energy plus 0.3 eV as passable, it gave 4 of 5 reported outcomes (3 of them inferred with DFT's help), but not the only one that was blocked, Au at bilayer silica. For K on graphene it gave a binding 46% (0.46 eV) stronger, and a height just over 7% lower, than those on graphite, against marks of 25% and 7%. It met our marks on 6 bond lengths in graphene's holes (1.2% off on average; 4 are EXAFS fits of N-doped carbon powders) and on adatoms' sites and magnetism (5 of 6 right, but not Co's site).", "known_errors": "The search can miss a lower path or minimum. A second one, with other random starts and twice the effort, moved 5 of 58 random cases' barriers by over 0.1 eV: one down by 0.4 eV (53%), and four up by 8 to 14%. Another learned potential led DFT to a barrier over 0.1 eV lower in 2 of 27 (by 4 to 5%), and to such a deeper minimum in 1 of 28 (by 7% of its binding). Cells about twice as large moved 10 barriers by 0.05 eV on average (1.5% of their mean, but 45% of the smallest), and their binding energies by up to 7%, though the cases that depend most on the k-mesh weren't among them. In 4 cases VASP, on the same structures, differed by up to 0.02 eV in the barrier (at most 8%) and up to 0.13 eV in the binding energy (29% of that one).", "definitions": "A minimum counts if the guest has pulled none of the sheet's atoms from its place, or else only where no other was found. A landing is the lowest such one that an atom dropped from that side relaxed into, which can lie within the sheet, or at which the proposed paths stopped at over 2.3 Å from the middle on that side, if the way from there has the same top. A barrier is the path's top over that landing, so it leaves out the energy to get away again afterwards. The binding energy is the free atom's and the empty sheet's, less that of the deepest minimum that counts, which needn't lie on the path. A height is over the sheet's middle plane, as that lies about the atom. The solid metal is α-Ga.", "empty_sheet": {"cell": "Mo21Te42", "unstrained_lattice_constant_A": 3.54, "faces_are_alike": true, "widest_straight_channel_radius_to_the_nuclei_A": 2.04, "cell_moment_muB": {"r²SCAN+rVV10": 0.0, "HSE06+rVV10": 0.0, "rev-vdW-DF2": 0.0, "RPBE": 0.0}, "highest_filled_and_lowest_empty_level_from_the_upper_vacuum_eV": {"r²SCAN+rVV10": [-5.07, -3.9], "HSE06+rVV10": [-5.31, -3.77]}}, "free_atom_moment_muB": {"r²SCAN+rVV10": 1.0, "HSE06+rVV10": 1.0, "rev-vdW-DF2": 1.0, "RPBE": 1.0}, "energies": {"barrier_from_above_eV": {"r²SCAN+rVV10": 2.08, "HSE06+rVV10": 2.2, "rev-vdW-DF2": 2.24, "RPBE": 2.27}, "binding_energy_eV": {"r²SCAN+rVV10": 1.39, "HSE06+rVV10": 1.64, "rev-vdW-DF2": 1.24, "RPBE": 0.76}, "top_over_the_free_atom_eV": {"r²SCAN+rVV10": 0.7, "HSE06+rVV10": 0.56, "rev-vdW-DF2": 1.0, "RPBE": 1.51}, "deepest_minimum_over_the_solid_metal_eV": {"r²SCAN+rVV10": 1.65}, "top_over_the_solid_metal_eV": {"r²SCAN+rVV10": 3.73}}, "agreement": {"barrier_from_above": "The 4 functionals span 0.19 eV (9% of r²SCAN+rVV10's value), and agree on the sign.", "binding_energy": "The 4 functionals span 0.88 eV (63% of r²SCAN+rVV10's value), and agree on the sign.", "top_over_the_free_atom": "The 4 functionals span 0.95 eV (136% of r²SCAN+rVV10's value), and agree on the sign."}, "rates": {"about": "log₁₀ of the passages a second of an atom at the upper landing, by Arrhenius's law with an assumed, and not calculated, attempt frequency of 10¹³ per second. It leaves out getting away on the far side, and the atom's leaving by easier ways.", "at_100_C": {"r²SCAN+rVV10": -15.1, "HSE06+rVV10": -16.7, "rev-vdW-DF2": -17.3, "RPBE": -17.7, "spread_in_decades": 2.6}, "at_400_C": {"r²SCAN+rVV10": -2.6, "HSE06+rVV10": -3.5, "rev-vdW-DF2": -3.8, "RPBE": -4.0, "spread_in_decades": 1.4}}, "landing_from_above": {"height_A": 3.71, "nearest_neighbours_A": {"Te": [2.87, 2.92, 2.92]}, "guest_hirshfeld_moment_muB": 0.0, "guest_bader_charge_e": 0.45, "largest_move_of_a_sheet_atom_A": 0.17, "cell_moment_muB": {"r²SCAN+rVV10": 1.0, "HSE06+rVV10": 1.0, "rev-vdW-DF2": 1.0, "RPBE": 1.0}, "highest_filled_and_lowest_empty_level_from_the_upper_vacuum_eV": {"r²SCAN+rVV10": [-4.12, -3.75], "HSE06+rVV10": [-4.52, -3.62]}}, "top_of_the_path": {"height_A": 2.12, "nearest_neighbours_A": {"Te": [2.45, 2.62, 2.63], "Mo": [2.51]}, "guest_hirshfeld_moment_muB": 0.21, "guest_bader_charge_e": 0.35, "sheet_bonds_opened": ["Mo–Te from 2.72 to 4.22 Å"], "largest_move_of_a_sheet_atom_A": 1.11, "cell_moment_muB": {"r²SCAN+rVV10": 1.0, "HSE06+rVV10": 1.0, "rev-vdW-DF2": 1.0, "RPBE": 1.0}, "highest_filled_and_lowest_empty_level_from_the_upper_vacuum_eV": {"r²SCAN+rVV10": [-4.36, -4.04], "HSE06+rVV10": [-4.63, -3.94]}, "energy_of_bending_the_sheet_alone_eV": 3.14}, "path": {"about": "From above to below, in r²SCAN+rVV10, without the finer mesh. Energies count from the landing from above, and the images' include the smearing's entropy.", "steps": [{"minimum_eV": 0.0, "height_A": 3.71, "nearest_neighbours_A": {"Te": [2.87, 2.92, 2.92]}}, {"hop": "climbed", "top_eV": 2.1, "images_height_A": [3.75, 3.15, 2.12, 1.43, 1.28, 0.91, 0.51, 0.33, -0.0], "images_eV": [0.01, 1.05, 2.1, 1.79, 1.76, 1.41, 1.34, 0.76, 0.27], "images_cell_moment_muB": [1.0, 1.0, 1.0, 1.0, 1.0, 1.0, 1.0, 1.0, 1.0]}, {"minimum_eV": 0.27, "height_A": -0.0, "nearest_neighbours_A": {"Mo": [2.52, 2.71], "Te": [2.61, 2.61]}}, {"hop": "a copy of another by symmetry", "top_eV": 2.1, "images_height_A": [0.0, -0.33, -0.51, -0.91, -1.28, -1.43, -2.12, -3.15, -3.75], "images_eV": [0.27, 0.76, 1.34, 1.41, 1.76, 1.79, 2.1, 1.05, 0.01], "images_cell_moment_muB": [1.0, 1.0, 1.0, 1.0, 1.0, 1.0, 1.0, 1.0, 1.0]}, {"minimum_eV": 0.0, "height_A": -3.71, "nearest_neighbours_A": {"Te": [2.87, 2.92, 2.92]}}], "higher_paths_tops_eV": [2.71]}, "structures": {"about": "Cartesian positions in Å, from r²SCAN+rVV10, of the guest and of 24 of the sheet's atoms about its way.", "cell": [[15.928, 3.065, 0.0], [-10.619, 12.261, 0.0], [0.0, 0.0, 18.0]], "empty": ["Mo 0.00 2.04 0.00", "Te 1.77 1.02 1.80", "Te 1.77 1.02 -1.80", "Te 0.00 4.09 1.80", "Te 0.00 4.09 -1.80", "Mo 5.31 -1.02 0.00", "Mo 3.54 2.04 0.00", "Te 5.31 1.02 1.80", "Te 5.31 1.02 -1.80", "Te -3.54 -2.04 1.80", "Te -3.54 -2.04 -1.80", "Mo 0.00 -4.09 0.00", "Te 1.77 -5.11 1.80", "Te 1.77 -5.11 -1.80", "Mo -1.77 -1.02 0.00", "Te 0.00 -2.04 1.80", "Te 0.00 -2.04 -1.80", "Mo -3.54 2.04 0.00", "Te -1.77 1.02 1.80", "Te -1.77 1.02 -1.80", "Mo 3.54 -4.09 0.00", "Mo 1.77 -1.02 0.00", "Te 3.54 -2.04 1.80", "Te 3.54 -2.04 -1.80"], "landing_from_above": ["Ga 0.01 -3.96 3.76", "Mo 0.00 2.10 0.00", "Te 1.78 1.04 1.78", "Te 1.77 1.02 -1.79", "Te 0.00 4.11 1.80", "Te 0.00 4.10 -1.82", "Mo 5.33 -1.05 0.00", "Mo 3.55 2.04 -0.01", "Te 5.31 1.01 1.78", "Te 5.31 1.00 -1.80", "Te -3.62 -2.05 1.86", "Te -3.59 -2.06 -1.84", "Mo 0.00 -4.09 0.07", "Te 1.84 -5.13 1.81", "Te 1.76 -5.08 -1.75", "Mo -1.94 -1.04 0.01", "Te 0.00 -1.92 1.74", "Te 0.00 -2.00 -1.70", "Mo -3.56 2.05 -0.01", "Te -1.79 1.04 1.78", "Te -1.77 1.02 -1.79", "Mo 3.57 -4.05 0.01", "Mo 1.94 -1.04 0.01", "Te 3.61 -2.05 1.86", "Te 3.59 -2.06 -1.84"], "top_of_the_path": ["Ga 1.32 -1.26 2.28", "Mo 0.03 2.02 0.03", "Te 1.88 1.27 1.87", "Te 1.79 1.11 -1.89", "Te 0.00 4.13 1.74", "Te -0.03 4.04 -1.81", "Mo 5.39 -1.01 -0.09", "Mo 3.58 2.11 -0.10", "Te 5.35 1.06 1.69", "Te 5.33 1.04 -1.89", "Te -3.80 -2.08 1.87", "Te -3.49 -2.05 -1.73", "Mo -0.10 -4.20 0.23", "Te 1.81 -5.13 1.89", "Te 1.70 -5.02 -1.69", "Mo -1.90 -1.06 0.23", "Te -0.77 -2.52 2.44", "Te 0.10 -1.99 -1.35", "Mo -3.50 2.05 0.03", "Te -1.76 1.06 1.89", "Te -1.74 0.90 -1.69", "Mo 3.54 -4.06 0.04", "Mo 2.16 -0.76 -0.04", "Te 3.79 -2.06 1.87", "Te 3.62 -2.07 -1.87"]}, "run_times": ["relaxation with r²SCAN+rVV10 in our DFT code (3 atoms): 9 s on 8 vCPUs (AMD EPYC).", "starting structures, relaxed by the learned potential PET-MAD-S 1.6 (63 atoms): 33 s on 4 vCPUs (AMD EPYC).", "r²SCAN+rVV10 relaxations in our DFT code, with searches for lower electronic states, 8 runs (63 to 64 atoms): 117 to 416 s each on 16 vCPUs (AMD EPYC).", "a search for resting places and paths, by the learned potential PET-MAD-S 1.6 (64 atoms): 644 s on 8 vCPUs (Intel Xeon).", "r²SCAN+rVV10 climbing elastic band in our DFT code, with a search for lower electronic states at its top, 2 runs (64 atoms): 1,879 to 5,236 s each on 16 vCPUs (AMD EPYC, Intel Xeon).", "single points in our DFT code, with searches for lower electronic states, by r²SCAN+rVV10, rev-vdW-DF2, RPBE, 4 runs (1 to 64 atoms): 396 to 3,044 s each on 16 vCPUs (AMD EPYC, Intel Xeon).", "HSE06+rVV10 single point in our DFT code, started from r²SCAN+rVV10's, with searches for lower electronic states, 2 runs (64 atoms): 4,218 to 4,654 s each on 16 vCPUs (Intel Xeon, Intel Xeon 6975P-C).", "single points in our DFT code, with searches for lower electronic states, by r²SCAN+rVV10 (63 atoms): 430 s on 16 vCPUs (Intel Xeon).", "HSE06+rVV10 single point in our DFT code, started from r²SCAN+rVV10's, with searches for lower electronic states, 2 runs (1 to 63 atoms): 32 to 39 s each on one H200.", "r²SCAN+rVV10 relaxation of the solid metal in our DFT code (4 atoms): 25 s on 8 vCPUs (AMD EPYC)."]}